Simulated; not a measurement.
{"formula": "FeTe", "space_group": "P2_1/m", "property": "the elastic constants, and the bulk, shear and Young's moduli", "method": {"name": "small strains, starting from the crystal as relaxed in revPBE", "program": "our DFT code", "run_in": "revPBE", "as_run": ["Our DFT code strained the relaxed crystal, in revPBE."], "by_quantity": ["elastic constant C₁₁, elastic constant C₁₂, elastic constant C₁₃, elastic constant C₃₃, elastic constant C₄₄, elastic constant C₆₆: revPBE; from a calculation that gave no moduli"], "in_general": "The cell is strained slightly along each independent direction, its atoms are relaxed, and the elastic constants are read from the stresses, in the ground state's own method and magnetic order. The moduli are Hill's means for a dense polycrystal at 0 K. They say how a perfect crystal gives at first, and nothing of when it yields or breaks. Our DFT code, VASP or ABINIT gives the forces and stresses, and our own scripts fit the constants to them. Outside our DFT code they also relax the atoms, and they correct VASP's stress for its cutoff.", "caveats": ["The ground state's runs didn't search the filling of the open d or f shell, so a state of lower energy, perhaps with a gap, may have been missed.", "Real crystals have extra Fe between the layers, as in Fe₁.₀₅Te. It is left out here."]}, "notes": ["Our DFT code strained the relaxed crystal, in revPBE."], "caution": "Some of these results are doubtful; see the notes after them.", "values": {"bulk_modulus_in_GPa": null, "shear_modulus_in_GPa": null, "Young's_modulus_in_GPa": null}, "structure": {"cell": {"a": 3.914, "b": 3.681, "c": 10.011, "beta": 90.58}, "sites": [["Fe", "2e", 0.2294, 0.25, 0.0072], ["Te", "2e", 0.7251, 0.25, 0.1798]], "relaxed_in": "revPBE", "starting_structure": "a calculated one from the Materials Project"}, "notes_on_the_results": {"notes": ["Elastic constants in GPa (atoms relaxed under strains of about 2%, x along a and y in the plane of a and b): C₁₁ = 41.4, C₁₂ = 11.1, C₁₃ = 0.0, C₂₂ = 27.6, C₂₃ = 0.2, C₃₃ = 0.3, C₄₄ = −0.1, C₅₅ = 0.0, C₆₆ = 20.7, C₁₅ = 0.0, C₂₅ = 0.0, C₃₅ = 0.0, C₄₆ = 0.0.", "No moduli are given, since the strain ε₃ costs too little to tell whether the crystal is mechanically stable."], "on_the_method": {"caveats": ["Its layers, chains or molecules are all but unbound in this functional, so its volume probably depends on where the relaxation stopped."]}}, "run_times": {"this_calculation": ["Our DFT code, revPBE relaxation in a fixed cell for the elastic constants, 9 runs (8 atoms, 768 k-points, spin-polarised): from 72 s to 4.1 min (both of those: 4 steps) on 16 vCPUs, summing to 24 min."]}}